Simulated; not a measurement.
{"formula": "La3AgFe4O12", "space_group": "Pm", "property": "magnetic ground state among collinear orders", "method": {"name": "r²SCAN+U (U = 2.5 eV on Fe)", "program": "dft", "known_error": "On oxides and halides with a U in our tests, it told rightly whether a magnet has a net moment or is an antiferromagnet in 158 of 184, missed measured ordered moments by 0.3 μB on average, and gave an order to 10 of 11 that really have none. Its competing phases and elements may have used one too. Put on one zero, their energies agreed within 0.13 meV per atom in nine of ten, but about one magnetic run in fifty ended in another state."}, "notes": ["The moments are spins alone, and a site's is that within a sphere whose radius is about 0.4 of its atom's shortest bond.", "A label such as Fe1 counts that element's sites, in the structure's order."], "caution": "Some of these results are doubtful; see the notes after them.", "values": {"magnetic_order": "antiferromagnetic", "kind_of_order_is_decided_in_this_method": true, "net_moment_μB_per_formula_unit": 0.0, "site_moments_μB": {"Fe1": [3.65, -3.65], "Fe2": [3.7, -3.7], "O4": [0.04, -0.04], "O7": [0.06, -0.06]}, "list_of_orders": [{"order": "the ground state's order (spins opposed in all of the Fe2–Fe2 pairs at 3.80 Å, all of the Fe1–Fe1 pairs at 3.80 Å, all of the Fe1–Fe2 pairs at 3.85 Å, 1/3 at 3.89 Å, none of the Fe1–Fe1 pairs at 5.48 Å and all at 5.50 Å)", "energy_meV_per_magnetic_atom": -3.2}, {"order": "spins opposed in none of the Fe2–Fe2 pairs at 3.80 Å, none of the Fe1–Fe1 pairs at 3.80 Å, all of the Fe1–Fe2 pairs at 3.85 Å, 1/3 at 3.89 Å, none of the Fe1–Fe1 pairs at 5.48 Å and all at 5.50 Å", "energy_meV_per_magnetic_atom": -2.4}, {"order": "parallel spins", "energy_meV_per_magnetic_atom": 0}, {"order": "spins opposed in all of the Fe2–Fe2 pairs at 3.80 Å, all of the Fe1–Fe1 pairs at 3.80 Å, all of the Fe1–Fe2 pairs at 3.85 Å, all at 3.89 Å, none of the Fe1–Fe1 pairs at 5.48 Å and none at 5.50 Å", "energy_meV_per_magnetic_atom": 112}]}, "structure": {"cell": {"a": 5.466, "b": 7.767, "c": 5.517, "beta": 89.45}, "sites": [["Ag", "1a", 0.0078, 0, 0.0077], ["La", "1a", 0.4984, 0, 0.4958], ["La", "1b", 0.0266, 0.5, 0.9984], ["La", "1b", 0.5218, 0.5, 0.4993], ["Fe", "2c", 0.01, 0.2434, 0.5065], ["Fe", "2c", 0.5144, 0.2431, -0.0019], ["O", "1a", 0.0052, 0, 0.5709], ["O", "1a", 0.5341, 0, 0.9364], ["O", "1b", 0.0211, 0.5, 0.4398], ["O", "1b", 0.4945, 0.5, 0.0587], ["O", "2c", 0.2512, 0.2201, 0.2448], ["O", "2c", 0.2816, 0.283, 0.7327], ["O", "2c", 0.7344, 0.2339, 0.2806], ["O", "2c", 0.7739, 0.2988, 0.7627]], "relaxed_in": "r²SCAN+U (U = 2.5 eV on Fe)", "starting_structure": "a calculated one from the Alexandria database"}, "ground_state": {"method": "r²SCAN+U", "program": "dft", "energy_above_hull_meV_per_atom": 58}, "notes_on_the_results": {"notes": ["By their coarse meshes of k-points, the list's energies can be several meV off.", "Spins are opposed in all of the Fe2–Fe2 pairs at 3.78 Å and in all of the Fe1–Fe1 pairs at 3.78 Å. The pairs that O bridges at over 140° are Fe–O–Fe at 3.78 to 3.89 Å (154 to 160°), all opposed; and Fe–O–Fe at 3.92 Å (167 to 169°) and 3.99 Å (159 to 160°), all parallel.", "This is the lowest state found from 14 collinear starts. The list's distances and energies, per Fe, are from rougher runs with fewer k-points, on the structure relaxed from parallel spins. With the two compared states relaxed and with the full k-points, this state lies 4.5 meV per Fe below parallel spins. The list leaves out further states, from +2.1 up.", "The electrons with a U may settle in several states, and this is the lowest that a search found in this cell.", "The ground state's Fermi level lies about 0.3 eV below a gap of about 1.3 eV, with 4 holes between them for every 40 atoms.", "The crystal comes out as a metal with its U, which suits insulators: a U favours moments, and an order of charges or orbitals that would open a gap can be missed."]}}